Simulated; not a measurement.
{"formula": "Y3SiS2", "space_group": "P-3m1", "property": "electric field gradients and quadrupole couplings", "method": {"name": "r²SCAN", "program": "dft", "known_error": "In our tests on 74 crystals, 83 quadrupole couplings of various elements lay typically 10% from the measured ones, and within 25% four times in five, though small ones can be far off."}, "notes": ["The gradients are for atoms at rest. Vzz is the tensor's principal value of largest size. A coupling is the size of eQVzz/h, for the isotope's tabulated quadrupole moment Q (Stone, IAEA, INDC(NDS)-0833, 2021). A site's number counts its element's sites in the structure's order."], "caution": "Some of these results are doubtful; see the notes after them.", "structure": {"cell": {"a": 4.013, "c": 9.769}, "sites": [["Y", "1a", 0, 0, 0], ["Y", "2d", "1/3", "2/3", 0.337], ["Si", "1b", 0, 0, 0.5], ["S", "2d", "1/3", "2/3", 0.8413]], "relaxed_in": "r²SCAN", "starting_structure": "a guess, made by putting other elements into another crystal's structure, and relaxing or resizing it with learned potentials"}, "values": {"sites": {"Y1": {"Vzz_1e21_V_per_m2": 1.05, "asymmetry": 0.0}, "Y2": {"Vzz_1e21_V_per_m2": 1.58, "asymmetry": 0.0}, "Si": {"Vzz_1e21_V_per_m2": 0.77, "asymmetry": 0.0}, "S": {"Vzz_1e21_V_per_m2": -1.19, "asymmetry": 0.0, "Vzz_axis": "along c", "isotope": "33S", "quadrupole_coupling_size_MHz": 1.99, "highest_NQR_line_MHz": 0.995}}}, "ground_state": {"method": "r²SCAN", "program": "dft", "energy_above_hull_meV_per_atom": 67, "magnetic_order": "none"}, "notes_on_the_results": {"notes": ["By Löwdin's projections, S's p orbital along the axis of Vzz holds 1.60 electrons, and the two across it 1.59 each on average. These counts move charge from anions to cations, so they compare only between sites with like neighbours, and to about 0.03 electron. In our tests an imbalance of under 0.2 electron followed the gradient poorly.", "At Y1, Y2 and Si, a coarser mesh of k-points may change the gradient by up to a quarter, or by 0.04 × 10²¹ V/m² where it is small.", "The remaining notes are on the crystal's structure and ground state.", "The crystal lies 67 meV per atom above another structure of this formula, one from the Materials Project in space group Immm."]}, "run_times": {"this_property": ["r²SCAN single point with electric field gradients (6 atoms, 3,087 k-points): 11 s on 16 vCPUs (Intel Xeon).", "r²SCAN single point with electric field gradients (6 atoms, 1,701 k-points): 32 s on 4 vCPUs (Intel Xeon).", "r²SCAN single point (6 atoms, 735 k-points): 22 s on 4 vCPUs (Intel Xeon).", "Together these used 6.5 vCPU-minutes."]}}